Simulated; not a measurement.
{"formula": "La2Ir3PdGe4", "space_group": "P-4m2", "property": "optical response and colour of a metal", "method": {"name": "r²SCAN", "program": "dft", "known_error": "In our tests on 21 metals, its reflectance near 633 nm missed the measured one by 4 percentage points in the median, but by 19 to 28 in copper, TiN and AuAl₂, and in an earlier test by 38 in VN."}, "notes": ["The spectrum is that of independent particles, without local fields or spin–orbit coupling. The free electrons' damping isn't calculated, but taken as 0.1 eV. The transitions between bands are smeared by 0.1 eV, and their lifetimes, which would smooth peaks and dips, are left out.", "A reflectance is a flat surface's at normal incidence, and the colour is that of its mirror reflection in daylight. They and ε are means over polarisations. The film is free-standing and has that mean ε, and the sunlight is AM1.5G. The sphere is far smaller than the wavelength, and a value for a range is a mean over photon energy.", "r²SCAN misplaces the f levels of La, so the transitions from or to them are unreliable.", "The lowest plasmon is taken as the first energy at which ε₁ rises through zero with an ε₂ under 2, or under 5 if that zero is sharp. The strongest peak of energy loss can lie far higher. Over 8 eV ε₁ often grazes zero, so the plasmon can be many eV wide, and another zero could have counted. Its energy hasn't been tested against measurement."], "values": {"unscreened_plasma_energy_of_free_electrons_eV": 3.84, "least_unscreened_plasma_energy_over_polarisations_eV": 1.81, "polarisation_of_plasmon_and_onset": "across c", "lowest_plasmon_eV": 15.58, "interband_onset_eV": null, "reflectance_percent": {"450 nm": 40, "550 nm": 45, "633 nm": 50, "650 nm": 52}, "permittivity_at_633_nm": {"ε1": -2.8, "ε2": 12}, "interband_ε2": {"0.5 eV": 47, "0.75 eV": 45, "1 eV": 47, "1.25 eV": 35, "1.5 eV": 22, "2 eV": 12, "3 eV": 11, "5 eV": 9.2}, "plasmonic_quality_−ε1/ε2_at_633_nm": 0.24, "colour_CIELAB": {"L*": 73, "a*": 4, "b*": 7, "C*": 8}, "sunlight_absorbed_by_an_opaque_piece_percent": 42, "daylight_through_a_10_nm_film_percent": 38, "width_of_hyperbolic_range_eV": 0.0, "absorption_of_a_small_sphere_in_water_um2_per_um3": {"400 to 700 nm": 21, "700 to 1350 nm": 5.5}, "mean_interband_ε2_from_800_to_2500_nm": 40}, "structure": {"cell": {"a": 4.335, "c": 10.079}, "sites": [["La", "2g", 0, 0.5, 0.2584], ["Ir", "1a", 0, 0, 0], ["Ir", "2g", 0, 0.5, 0.6252], ["Pd", "1b", 0.5, 0.5, 0], ["Ge", "1c", 0.5, 0.5, 0.5], ["Ge", "1d", 0, 0, 0.5], ["Ge", "2g", 0, 0.5, 0.8689]], "relaxed_in": "r²SCAN", "starting_structure": "a calculated one from the Alexandria database"}, "ground_state": {"method": "r²SCAN", "program": "dft", "energy_above_hull_meV_per_atom": 19, "magnetic_order": "none"}, "notes_on_the_results": {"notes": ["The free electrons' plasma energy is 3.84 eV (4.5 across c and 1.8 along c). The plasmon is given for light polarised across c, where the crystal conducts best. That polarisation's ε₁ first rises through zero at 2.29 eV, but with an ε₂ of 10 that is too damped to count as a plasmon. The lowest zero that is sharp, or has little loss, is the plasmon at 15.58 eV.", "For light polarised across c, the ε₂ of the transitions between bands is already over 1 at 0.3 eV, the lowest energy that is looked at, so no onset is given. A clear window, in which it stays under 1 just above the plasmon, is looked for only where the plasmon lies under 5 eV.", "At 633 nm, by axis, ε is −1.1 + 11i across c and −6.3 + 14i along c. Depending on the polarisation, it reflects 46% across c and 59% along c, a contrast of 13 points.", "The absorption of a small sphere of it in water has no strong, clear peak between 0.5 and 5 eV, but rises to 46 μm² per μm³ by 5 eV. The sphere's plasmon needs ε₁ near −3.5 and a small ε₂.", "From 0.3 eV, the lowest energy that is looked at, to 1.09 eV, ε₁ is negative for one polarisation and positive for another, and that is the widest of several such stretches. But to count as hyperbolic it has to be larger in size than ε₂ in both, and no such range is 0.05 eV wide. Within that stretch it comes nearest at 0.51 eV, where ε is −65 + 59i across c and 48 + 53i along c."]}, "run_times": {"this_property": ["r²SCAN single point with independent-particle optics (10 atoms, 294 k-points, 147-point k-mesh for the optics, 177 bands, k·p interpolation between the k-points): 2.3 min on 4 vCPUs (AMD EPYC)."]}}